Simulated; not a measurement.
{"property": "core-level binding energies and their shifts (XPS)", "surface": "bare monoclinic HfO₂(001)", "species": "ClF3 (chlorine trifluoride), after a reaction on the surface. It is split into ClF (bonded to the surface's O) and 2 × F (bonded to the surface's Hf). Within the adsorbate 2 Cl–F bonds opened. Within the slab 1 Hf–O bond opened.", "structure_from": "r²SCAN+rVV10 in our DFT code relaxed it, after a search with a learned potential. That search was for the whole adsorbate and met this product on the way, so other products may lie lower, and the barrier to it wasn't calculated. In that functional it lies at -5.56 eV from the clean slab and the free adsorbate.", "series": ["Core levels of the products of the adsorption of fluorinating gases on bare monoclinic HfO₂(001), changing the gas", "Core levels of the products of the adsorption of the compounds MF3 on bare monoclinic HfO₂(001), changing the central atom M", "Core levels of the products of the adsorption of ClF3 on monoclinic HfO₂(001), changing how the surface is ended"], "slab": "The slab was cut from the bulk crystal, with 4 trilayers, of which the lowest is held. Its back is bare and relaxed. Here its cell has 64 O, 32 Hf, Cl and 3 F in all, on 1.06 nm², which makes 0.95 of the added species per nm². The clean face is metastable, as a rearranged form of a slab of 96 atoms lies about 0.4 eV lower in r²SCAN+rVV10.", "definition": "A binding energy is the energy that takes one electron out of that atom's core shell, with the other electrons relaxed and the nuclei held, as in the main line of an X-ray photoelectron spectrum (XPS). It counts from the clean face's vacuum level, with the substrate's own lines held where they are on the clean face, as spectra are aligned in practice. A measured spectrum counts from the sample's Fermi level, and so lies several eV lower, so it's the distances between the lines here, the substrate's included, that compare with one. A shift is this line less the other, so that a positive one is a higher binding energy. Its initial-state part is the change in the depth of the shell's Kohn–Sham level without a hole, and its final-state part is the rest, which is negative where the hole is better screened. Satellites, multiplets and vibrations are left out.", "method": "Plane-wave PAW DFT in VASP 6.6.1, in r²SCAN, HSE06 and PBEsol, all on that one structure, with a cutoff of 450 eV, real-space projectors, Gaussian smearing of 0.05 eV, the Γ point, and the Coulomb kernel cut off across the vacuum. The PAW files are O, Hf_sv_GW, Cl_GW and F. Each energy is the difference of two self-consistent total energies, with and without the hole (ΔSCF). The hole is spherical and has no spin, and the rest of the core is frozen. The runs have no spin. The electron leaves the slab. Our own classical correction turns the thin slab, with a hole in every cell, into a thick solid with one hole. It treats the hole as a charge in a layered dielectric (after Komsa and Pasquarello, Phys. Rev. Lett. 110, 095505, 2013), whose permittivity is the slab's own answer to a field in r²SCAN. With a hole the bands' fillings are held, with few or no empty bands, so VASP's warnings of too few bands and of their order are expected. The energy is minimised until a step gains under 3 meV, or for at most 16 steps (twice, if those still gain over 30), in PBEsol from the ground state's orbitals, and then in each other functional from the last one's. That aims at the state which grows out of the ground state, though where the hole pulls an empty level down, electrons can drift into it. Charges are Bader's, from critic2, and count the hole's own. They're only a rough guide to a shift, since a hole makes its atom's basin swell, and the border between two atoms of one element moves easily. So a species' gain of Bader electrons overstates what the hole draws from the slab, most of all where its atom is bonded to the surface. A bond here is a distance within about 0.4 Å of the sum of two covalent radii.", "scale": "The calculation gives only differences, so each functional is made to match one measured line of each element, which no shift depends on: Cl 2p3/2 at 207.39 eV in HCl gas (as given by Beach, 1985); F 1s at 694.31 eV in HF gas (as given by Beach, 1985); Hf 4f7/2 at 14.2 eV from the Fermi level in hafnium (as given by the X-Ray Data Booklet), with HSE06 made to match r²SCAN on HfCl4 gas instead; O 1s at 539.9 eV in H2O gas (as given by Ozaki et al., 2016). ", "known_errors": "Our lab check was on OH, water and small molecules on oxides, half of them on TiO₂. r²SCAN missed 14 measured shifts between two lines of one element in one sample by 0.30 eV on average, or 11% of their mean size (HSE06 by 0.31 eV and PBEsol by 0.29 eV), and by 1.1 at most, and had the right sign in 14 of the 14 of 0.2 eV or more. It missed 4 distances between lines of unlike elements by 0.34 eV on average, or 0.16% (HSE06 by 0.26 eV and PBEsol by 0.53 eV), and by 0.5 at most. That met our own marks. It had no case like this one, with such a species on this sort of substrate, so these values' errors may be larger. A transition metal's own line in a compound is less sure: r²SCAN missed 6 measured shifts of Ti, Cr, Fe and Co between gases by 0.45 eV on average, or 18% (HSE06 by 0.30 eV). The scale of Hf is set in a metallic crystal, and carries over to other materials less well. On such scales r²SCAN's binding energies of gases were off from measurements by -0.1 to +0.1 eV for Sn, -1.2 to -0.3 eV for Ti, -1.1 to -0.3 eV for Cr, +0.3 to +0.4 eV for Fe and +0.2 to +0.9 eV for Co (at most 0.3%), and no other element was tested. A distance between such a line and another element's has that error too, and shifts between like compounds should be surer. On the molecules by which we chose the PAW files, r²SCAN's shifts differed on average from those of all-electron PySCF, whose whole core relaxes, by 0.09 eV for Cl (3%; 7 molecules; 0.03 eV in the final-state part alone), 0.03 eV for F (3%; 8 molecules; 0.01 eV in the final-state part alone), 0.04 eV for Hf (2%; 3 molecules; 0.25 eV in the final-state part alone) and 0.03 eV for O (2%; 8 molecules; 0.05 eV in the final-state part alone). In tests on a few insulators and semiconductors, a line moved by 0.03 eV on average and 0.16 at most with the holes twice as far apart, at the same coverage (21 holes, in PBEsol); by 0.03 eV on average and 0.10 at most with a thicker slab (9 holes, in PBEsol); by 0.01 eV on average and 0.08 at most with a finer k-mesh (15 holes, in PBEsol); by 0.03 eV on average and 0.13 at most with a cutoff of 600 eV and exact projectors (9 holes, in r²SCAN). Between our thin slabs of one compound, the distance of the substrate's own lines from each other varies by up to about 0.4 eV (0.7 in SrTiO₃). No shift of a surface species from a free molecule was checked against measurements, and such a one also has the error of the face's vacuum level. The lines are for this coverage, and include the field of the species in the other cells. In three PBEsol tests outside metals, a quarter of the coverage moved a line by 0.14 to 0.37 eV, or 14 to 27% of the species' change to the vacuum level. A line also depends on its structure: bonds 0.02 Å shorter moved one molecule's Hf 4f by 0.22 eV.", "substrate": {"about": "Its own lines are of a hole on one atom near the clean slab's middle, which is only 5 Å under its outermost atoms, moved by their initial-state shifts to the mean of that element's atoms there.", "binding_energy_eV": {"Hf 4f7/2": {"r²SCAN": 22.11, "HSE06": 22.1, "PBEsol": 21.76}, "O 1s": {"r²SCAN": 536.05, "HSE06": 536.04, "PBEsol": 536.18}}, "standard_deviation_of_those_atoms'_levels_in_r²SCAN_eV": {"Hf": 0.02, "O": 0.19}, "electronic_permittivity_in_the_slab's_middle_in_r²SCAN": 4.2, "change_of_the_vacuum_level_from_the_clean_face's_in_r²SCAN_eV": 0.48}, "lines": [{"line": "Cl 2p3/2", "atom": "Cl1", "which_is": "Cl in ClF, bonded to F, and to O of the surface", "atoms_like_it_with_itself": 1, "bond_lengths_ang": {"F": [1.73], "surface O": [1.55]}, "height_over_the_clean_face's_outermost_heavy_atom_ang": 1.5, "doubt": "Its energy was slow to settle, probably as electrons drifted into a level that the hole pulls down. So every functional's value may include some or all of that transfer, and a measured line may be split, or lie higher. ", "binding_energy_eV": {"r²SCAN": 209.35, "HSE06": 209.8, "PBEsol": 209.19}, "shifts": [{"from": "free ClF3's Cl bonded to 3 F", "eV": {"r²SCAN": -3.44, "HSE06": -3.32, "PBEsol": -3.39}, "initial-state_part_in_r²SCAN_eV": -0.99, "final-state_part_in_r²SCAN_eV": -2.45}], "in_r²SCAN": {"bader_charge_without_and_with_the_hole_e": [1.12, 1.05], "species'_gain_of_bader_electrons_with_the_hole": 0.88, "correction_for_the_hole's_images_already_included_eV": 3.11}}, {"line": "F 1s", "atom": "F2", "which_is": "F, bonded to 2 Hf of the surface", "atoms_like_it_with_itself": 1, "bond_lengths_ang": {"surface Hf": [2.06, 2.16]}, "height_over_the_clean_face's_outermost_heavy_atom_ang": 0.4, "binding_energy_eV": {"r²SCAN": 690.44, "HSE06": 690.39, "PBEsol": 690.45}, "shifts": [{"from": "free ClF3's F bonded to Cl (the mean of 3 such atoms, at 693.16 eV in r²SCAN, which lie from 692.35 to 694.77)", "eV": {"r²SCAN": -2.72, "HSE06": -2.72, "PBEsol": -2.73}, "initial-state_part_in_r²SCAN_eV": -1.59, "final-state_part_in_r²SCAN_eV": -1.13}], "in_r²SCAN": {"bader_charge_without_and_with_the_hole_e": [-0.74, 0.0], "species'_gain_of_bader_electrons_with_the_hole": 0.16, "correction_for_the_hole's_images_already_included_eV": 3.02}}, {"line": "F 1s", "atom": "F3", "which_is": "F, bonded to 2 Hf of the surface", "atoms_like_it_with_itself": 1, "bond_lengths_ang": {"surface Hf": [2.05, 2.19]}, "height_over_the_clean_face's_outermost_heavy_atom_ang": 0.1, "binding_energy_eV": {"r²SCAN": 691.2, "HSE06": 691.15, "PBEsol": 691.16}, "shifts": [{"from": "free ClF3's F bonded to Cl (the mean of 3 such atoms, at 693.16 eV in r²SCAN, which lie from 692.35 to 694.77)", "eV": {"r²SCAN": -1.96, "HSE06": -1.96, "PBEsol": -2.01}, "initial-state_part_in_r²SCAN_eV": -0.83, "final-state_part_in_r²SCAN_eV": -1.13}], "in_r²SCAN": {"bader_charge_without_and_with_the_hole_e": [-0.75, -0.01], "species'_gain_of_bader_electrons_with_the_hole": 0.17, "correction_for_the_hole's_images_already_included_eV": 2.99}}, {"line": "F 1s", "atom": "F4", "which_is": "F in ClF, bonded to Cl", "atoms_like_it_with_itself": 1, "bond_lengths_ang": {"Cl": [1.73]}, "height_over_the_clean_face's_outermost_heavy_atom_ang": 2.9, "doubt": "Its energy was slow to settle, probably as electrons drifted into a level that the hole pulls down. So every functional's value may include some or all of that transfer, and a measured line may be split, or lie higher. ", "binding_energy_eV": {"r²SCAN": 689.88, "HSE06": 689.89, "PBEsol": 689.93}, "shifts": [{"from": "free ClF3's F bonded to Cl (the mean of 3 such atoms, at 693.16 eV in r²SCAN, which lie from 692.35 to 694.77)", "eV": {"r²SCAN": -3.28, "HSE06": -3.23, "PBEsol": -3.24}, "initial-state_part_in_r²SCAN_eV": -1.0, "final-state_part_in_r²SCAN_eV": -2.28}], "in_r²SCAN": {"bader_charge_without_and_with_the_hole_e": [-0.45, 0.09], "species'_gain_of_bader_electrons_with_the_hole": 0.55, "correction_for_the_hole's_images_already_included_eV": 3.32}}, {"line": "Hf 4f7/2", "atom": "Hf5", "which_is": "surface Hf bonded to 5 O, and to F of the species", "atoms_like_it_with_itself": 3, "bond_lengths_ang": {"O": [1.98, 2.03, 2.06, 2.14, 2.27], "species F": [2.19]}, "height_over_the_clean_face's_outermost_heavy_atom_ang": -0.9, "binding_energy_eV": {"r²SCAN": 22.28, "HSE06": 22.28, "PBEsol": 21.95}, "shifts": [{"from": "the substrate's own line", "eV": {"r²SCAN": 0.17, "HSE06": 0.18, "PBEsol": 0.19}, "initial-state_part_in_r²SCAN_eV": 0.0, "final-state_part_in_r²SCAN_eV": 0.17}], "in_r²SCAN": {"bader_charge_without_and_with_the_hole_e": [2.64, 2.79], "range_of_the_like_atoms'_initial-state_shifts_from_this_one_eV": [-0.18, 0.13], "correction_for_the_hole's_images_already_included_eV": 2.89}}, {"line": "O 1s", "atom": "O6", "which_is": "surface O bonded to Hf, and to Cl of the species", "atoms_like_it_with_itself": 1, "bond_lengths_ang": {"Hf": [2.15], "species Cl": [1.55]}, "height_over_the_clean_face's_outermost_heavy_atom_ang": 0.6, "binding_energy_eV": {"r²SCAN": 538.36, "HSE06": 538.47, "PBEsol": 538.31}, "shifts": [{"from": "the substrate's own line", "eV": {"r²SCAN": 2.31, "HSE06": 2.43, "PBEsol": 2.13}, "initial-state_part_in_r²SCAN_eV": 1.7, "final-state_part_in_r²SCAN_eV": 0.61}], "in_r²SCAN": {"bader_charge_without_and_with_the_hole_e": [-0.88, -0.55], "correction_for_the_hole's_images_already_included_eV": 3.15}}, {"line": "Hf 4f7/2", "atom": "Hf7", "which_is": "surface Hf bonded to 6 O, and to F of the species", "atoms_like_it_with_itself": 1, "bond_lengths_ang": {"O": [2.02, 2.06, 2.08, 2.17, 2.22, 2.59], "species F": [2.16]}, "height_over_the_clean_face's_outermost_heavy_atom_ang": -1.0, "binding_energy_eV": {"r²SCAN": 22.09, "HSE06": 22.08, "PBEsol": 21.75}, "shifts": [{"from": "the substrate's own line", "eV": {"r²SCAN": -0.03, "HSE06": -0.02, "PBEsol": -0.01}, "initial-state_part_in_r²SCAN_eV": -0.2, "final-state_part_in_r²SCAN_eV": 0.17}], "in_r²SCAN": {"bader_charge_without_and_with_the_hole_e": [2.65, 2.8], "correction_for_the_hole's_images_already_included_eV": 2.87}}], "agreement_of_the_functionals": {"shifts_whose_sign_they_agree_on": 6, "shifts_whose_sign_they_disagree_on": 0, "other_shifts_within_0.1_eV_of_zero_in_one_or_more": 1, "their_mean_span": "0.08 eV, or 4% of the shifts' mean size"}, "clean_face's_top_atoms'_binding_energies_in_r²SCAN_eV": ["O bonded to 2 Hf, 0.3 Å deep: 535.15", "Hf bonded to 5 O, 0.9 Å deep: 22.14", "Hf bonded to 6 O, 1.1 Å deep: 21.97", "O bonded to 3 Hf, 1.7 Å deep: 536.33", "O bonded to 4 Hf, 2.0 Å deep: 536.36", "O bonded to 4 Hf, 2.6 Å deep: 536.13"], "structure": {"about": "In Å, with z along the outward normal. The atoms with lines are numbered, and the rest of the species and the slab's nearest atoms follow.", "cell_ang": [[10.179, 0.0, 0.0], [0.0, 10.368, 0.0], [0.0, 0.0, 23.0]], "atoms": ["Cl1 0.00 0.00 0.00", "F2 -3.24 -2.15 -1.12", "F3 1.42 -2.24 -1.35", "F4 -0.98 -0.10 1.42", "Hf5 2.81 -0.89 -2.36", "O6 -0.85 -0.97 -0.86", "Hf7 -4.43 -3.30 -2.52", "O 4.35 -2.02 -1.83", "O 4.04 0.57 -3.05", "Hf 0.97 -3.73 -2.70", "O 2.30 -2.36 -3.71", "Hf -2.46 -0.60 -2.23", "O -3.50 -4.84 -1.50", "O -5.90 -4.62 -3.16", "O 1.47 0.50 -1.44", "O -2.90 -2.20 -3.59", "O -5.20 -2.61 -4.48", "O 1.74 0.19 -4.04", "O -3.15 -4.92 -4.09", "O -1.04 0.57 -3.09", "O 1.84 -5.06 -1.52", "O -3.54 0.74 -1.38", "Hf 0.43 1.86 -2.62", "O -0.13 -2.54 -4.29", "Hf 3.24 1.34 -4.91", "Hf -6.77 -3.77 -4.99", "Hf -2.18 -5.91 -2.40", "Hf 1.04 -1.27 -5.31", "Hf -4.03 -1.23 -5.31", "O -0.86 -4.50 -2.93"]}, "run_times": ["the ground state of a slab in VASP, in PBEsol and then r²SCAN and then HSE06, with its answer to a field (100 atoms): 1,805 s on 16 vCPUs (Intel Xeon).", "a core hole of a slab in VASP, in PBEsol and then r²SCAN and then HSE06, 7 runs (100 atoms): 1,067 to 1,835 s each on 16 vCPUs (AMD EPYC)."]}